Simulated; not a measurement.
{"formula": "YAg2AsSe4", "space_group": "P2/m", "property": "band gap under pressure", "method": {"name": "r²SCAN, from cells of slightly less and more volume with the shape and atoms relaxed, at 0 K", "program": "dft", "known_error": "In our tests of r²SCAN on nine mostly stiff crystals without moments, the gap's dE/d ln V was on average 1.0 eV from the measured one and its dE/dP 7 meV per GPa, though a soft crystal's error per GPa can be many times that."}, "notes": ["The remaining notes are on the crystal's structure and ground state.", "r²SCAN puts Cu's and Ag's filled d levels too high, so such a compound's gap is typically 0.6 to 1.1 eV too narrow, and can close."], "structure": {"cell": {"a": 6.911, "b": 4.034, "c": 6.998, "beta": 110.17}, "sites": [["Ag", "1a", 0, 0, 0], ["Ag", "1f", 0, 0.5, 0.5], ["Y", "1e", 0.5, 0.5, 0], ["As", "1g", 0.5, 0, 0.5], ["Se", "2m", 0.259, 0, 0.7404], ["Se", "2n", 0.2592, 0.5, 0.2618]], "relaxed_in": "r²SCAN", "starting_structure": "a calculated one from the Alexandria database"}, "values": {"gap_slope_with_pressure_meV_per_GPa": null, "gap_slope_with_log_volume_eV": null, "least_direct_gap_slope_with_log_volume_eV": null, "hydrostatic_bulk_modulus_GPa": 64.4}, "ground_state": {"method": "r²SCAN", "program": "dft", "energy_above_hull_meV_per_atom": 80, "band_gap_eV": 0.07, "magnetic_order": "none"}, "notes_on_the_results": {"notes": ["With 1% less and more volume (steps of 0.01 in ln V), and the shape and atoms relaxed, the pressure changes by +0.66 and −0.63 GPa, which is a bulk modulus of 64.4 GPa. Each 1% of volume changes a by 0.51%, b by 0.24% and c by 0.25%, and the angles too.", "The r²SCAN gap falls under 0.05 eV, which counts as none, when squeezed, so no slope is given. From the squeezed cell to the stretched one, the conduction bands begin 0.049, 0.073 and 0.098 eV above the top of the valence bands."]}, "run_times": {"this_property": ["r²SCAN relaxation in a fixed cell, 9 runs (8 atoms, 224 k-points): from 9 s (1 step) to 14 s (3 steps) on 16 vCPUs (AMD EPYC), summing to 1.8 min.", "r²SCAN single point with band energies, 3 runs (8 atoms, 120 k-points, bands at 217 k-points): 12 s each on 16 vCPUs (AMD EPYC), summing to 36 s.", "Together these used 38 vCPU-minutes."]}}